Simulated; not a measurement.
{"formula": "SrSe", "space_group": "Fm-3m", "property": "relaxed structure and ground state", "method": {"name": "r²SCAN", "program": "ABINIT 10.8.3", "in_general": "The crystal is relaxed with density functional theory in ABINIT, a plane-wave PAW code, using r²SCAN, a meta-GGA functional, with spin. DFT starts from a learned potential's guess (PET-MAD or PET-OMat) where that lies near the starting structure, and from the starting structure too where the guess goes far. A few collinear magnetic orders are tried wherever a moment survives, and the relaxation keeps the starting symmetry unless such an order lowers it. All this is at 0 K, for perfectly ordered crystals, without zero-point energy, spin–orbit coupling, a Hubbard U or long-range dispersion forces. ABINIT's PAW files are the JTH set, which was made with PBE."}, "structure": {"cell": {"a": 6.274}, "sites": [["Sr", "4a", 0, 0, 0], ["Se", "4b", 0.5, 0.5, 0.5]], "relaxed_in": "r²SCAN", "starting_structure": "a measured one from the Crystallography Open Database", "before_relaxation": {"space_group": "Fm-3m", "cell": {"a": 6.23}, "sites": [["Sr", "4a", 0, 0, 0], ["Se", "4b", 0.5, 0.5, 0.5]]}}, "values": {"volume_Å3_per_atom": 30.87, "density_g_per_cm3": 4.48, "formation_energy_eV_per_atom": -2.378, "band_gap_eV": 2.66, "least_direct_gap_eV": 3.24, "magnetic_order": "none"}, "measured": ["Measured at an unlisted temperature: a = 6.230 Å (Wyckoff, Crystal Structures, volume 1, 1963; COD 9008729). The relaxed volume is 2.1% larger."], "notes_on_the_results": {"notes": ["Relaxed SrSe: space group Fm-3m, 2 atoms in the primitive cell, 30.87 Å³ per atom, 4.48 g/cm³", "Neighbours: Sr has 6 Se at 3.14 Å [SrSe₆ octahedron]. Se has 6 Sr at 3.14 Å.", "Formation energy: −2.378 eV per atom, from fcc Sr (space group Fm-3m, ferromagnetic in r²SCAN, unlike the real metal; the moments lower it by about 8 meV per atom) and trigonal Se (space group P3_121).", "Magnetism: no moments survive from a start with parallel spins.", "Band gap (r²SCAN): 2.66 eV, indirect, from Γ to X. The least direct gap is 3.24 eV, at X."]}, "run_times": {"this_calculation": ["ABINIT, r²SCAN single point, 2 runs (2 atoms): 26 s (4×4×4 k-mesh, spin-polarised, light settings) and 26 s (7×7×7 k-mesh) on 16 vCPUs (AMD EPYC).", "The learned potential PET-OMat, finite-difference Hessian to precondition DFT's relaxation (2 atoms): 10 s on 4 vCPUs (AMD EPYC).", "ABINIT, r²SCAN relaxation (2 atoms, 4×4×4 k-mesh, 3 steps): 61 s on 16 vCPUs (AMD EPYC).", "ABINIT, r²SCAN single point with band energies (2 atoms, 5×5×5 k-mesh, bands at 52 k-points): 34 s on 16 vCPUs (AMD EPYC).", "Together these used 40 vCPU-minutes."]}}